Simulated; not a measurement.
{"formula": "Mn2CoPtN", "space_group": "P4/mmm", "property": "electric field gradients and quadrupole couplings", "method": {"name": "r²SCAN", "program": "dft", "known_error": "In our tests on 74 crystals, none a known magnet or with a U, 83 quadrupole couplings lay typically 10% from the measured ones, but small ones can be far off, and in four salts with nearly degenerate d orbitals Fe's Mössbauer splittings were mostly 1.6 to 3 times too large."}, "notes": ["The gradients are for atoms at rest. Vzz is the tensor's principal value of largest size. A coupling is the size of eQVzz/h, for the isotope's tabulated quadrupole moment Q (Stone, IAEA, INDC(NDS)-0833, 2021).", "Spin–orbit coupling is left out, which can move the gradients at and beside Pt. In our tests it moved some heavy elements' by next to nothing, and Bi's in Bi₂Se₃ by over half.", "The gradients are those of the magnetic state, whose order, uneven filling of the orbitals or slight distortion can give a site a gradient or an asymmetry that the structure's symmetry forbids. Where it makes a site's atoms differ, the largest is given. An NQR line leaves out the hyperfine field of that order, which would split it.", "The remaining notes are on the crystal's structure and ground state.", "r²SCAN can give a metal moments that are too large, or that the real one lacks, and can choose the wrong order.", "r²SCAN's large moments on Mn made several metals' volumes over 5% too large in our tests.", "r²SCAN puts the magnetic metals Cr, Fe and Co too low in energy beside many of their compounds, so this crystal's energy above the hull may be too high."], "caution": "Some of these results are doubtful; see the notes after them.", "values": {"sites": {"Mn": {"Vzz_1e21_V_per_m2": -3.31, "asymmetry": 0.43, "isotope": "55Mn", "quadrupole_coupling_size_MHz": 26.4, "highest_NQR_line_MHz": 7.65}, "Co": {"Vzz_1e21_V_per_m2": -3.87, "asymmetry": 0.3, "Vzz_axis": "along c (towards a neighbouring N)", "isotope": "59Co", "quadrupole_coupling_size_MHz": 39.3, "highest_NQR_line_MHz": 8.35}, "Pt": {"Vzz_1e21_V_per_m2": null}, "N": {"Vzz_1e21_V_per_m2": -1.05, "asymmetry": 0.86, "isotope": "14N", "quadrupole_coupling_size_MHz": 0.519, "highest_NQR_line_MHz": 0.501}}}, "structure": {"cell": {"a": 4.027, "c": 3.701}, "sites": [["Mn", "2e", 0, 0.5, 0.5], ["Co", "1a", 0, 0, 0], ["Pt", "1c", 0.5, 0.5, 0], ["N", "1b", 0, 0, 0.5]], "relaxed_in": "r²SCAN", "starting_structure": "a calculated one from the Alexandria database"}, "ground_state": {"method": "r²SCAN", "program": "dft", "energy_above_hull_meV_per_atom": 65, "magnetic_order": "antiferromagnetic"}, "notes_on_the_results": {"notes": ["In 10²¹ V/m², Vzz comes out as +7.35 (asymmetry 0.26) at Pt. That isn't given as a value, since it's what is left of large parts that cancel, on which our codes have disagreed.", "By Löwdin's projections, Co's d orbitals hold 7.71 electrons, and dxy + dx²−y² − (dxz + dyz)/2 − dz² is +0.31, with z along the axis of Vzz. These counts move charge from anions to cations, so they compare only between sites with like neighbours, and to about 0.03 electron. A positive imbalance makes Vzz more positive, but uneven p orbitals, which aren't counted, often outweigh it.", "At Mn and N, a coarser mesh of k-points may change the gradient by up to a quarter, or by 0.04 × 10²¹ V/m² where it is small.", "Where the asymmetry is near 1, Vzz's sign and axis say little.", "The remaining notes are on the crystal's structure and ground state.", "In its magnetic order, a distortion strains the crystal by up to 0.2% and shifts atoms by up to 0.10 Å, which is averaged out in the structure that is given."]}, "run_times": {"this_property": ["r²SCAN single point with electric field gradients, 2 runs (10 atoms, spin-polarised): 2.1 min (1,536 k-points) and 5.1 min (3,200 k-points) on 16 vCPUs (AMD EPYC).", "r²SCAN single point (10 atoms, 720 k-points, spin-polarised): 83 s on 16 vCPUs (AMD EPYC).", "Together these used 2.3 vCPU-hours."]}}